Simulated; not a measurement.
{"formula": "Mg6MnO8", "space_group": "Fm-3m", "property": "lattice thermal conductivity", "of": {"temperature_K": 600}, "method": {"name": "the phonons' Boltzmann equation with three-phonon, four-phonon and isotope scattering but none by spins, and wave-like tunnelling between branches, on forces from r²SCAN+U", "program": "The DFT code, phono3py 4.13 and FourPhonon 1.3, with our own scripts for the force constants", "known_error": "In our test of r²SCAN near 300 K on 44 crystals that are bonded in three dimensions, it lay typically 13% above single crystals' measured values and 50% above polycrystals', and one in ten was off by a factor of 2. None of those was a metal or a magnet, or held hydrogen."}, "notes": ["The crystal is taken as perfectly ordered, and any mixing of its elements on one kind of site, as in a solid solution, would usually lower the conductivity, and greatly if their masses differ widely.", "The conductivity is a mean over directions, for the perfect lattice as it is at 0 K, whether or not that survives to this temperature.", "The force constants were fitted to the forces in 20 randomly displaced supercells, with Born charges found by perturbation theory with PBEsol+U, on the crystal as relaxed in that, with a U of 3.9 eV on Mn.", "The strongest bonds set the cubic forces' share, which says little of a loosely held atom.", "The carriers' medians are weighted by the heat that each mode carries, and that of the free path needn't be the product of the other two. These medians follow whichever modes still carry the heat, so more scattering can raise them.", "Branches are counted from the lowest at each wavevector.", "The phonons' mesh has 729 wavevectors, and a listed mode's share of the heat is that of all its equivalent wavevectors together. The modes nearest Γ also stand for the longer waves that the mesh misses, so their shares, and those of the lowest frequencies, depend on the mesh.", "Tunnelling between branches is in the conductivity, and is left out of the shares of the heat and of the medians.", "The grains' walls are taken to scatter every phonon.", "An element's sites are numbered in the order in which the structure lists them.", "The heat capacity and the diffusivity too are the vibrations' alone.", "Wavevectors q are in the reciprocal axes of the conventional cell.", "The remaining notes are on the crystal's structure and ground state.", "In our tests on oxides, the gap in r²SCAN with a U missed measured ones by 0.5 eV on average, and was about as often too wide as too narrow.", "r²SCAN+U can choose the wrong magnetic order, or give one to a crystal that really has none."], "structure": {"cell": {"a": 8.368}, "sites": [["Mg", "24d", 0, 0.25, 0.25], ["Mn", "4a", 0, 0, 0], ["O", "8c", 0.25, 0.25, 0.25], ["O", "24e", 0.2287, 0, 0]], "relaxed_in": "r²SCAN+U (U = 1.7 eV on Mn)", "starting_structure": "a calculated one from the Open Quantum Materials Database"}, "values": {"conductivity_W_per_m_K": 8.1, "isotopically_pure_conductivity_W_per_m_K": 8.2, "conductivity_in_100_nm_grains_W_per_m_K": 6.2, "frequency_below_which_heat_is_carried_in_100_nm_grains_cm-1": {"50%": 152, "90%": 460}, "percent_of_heat_by_the_lowest_three_branches_in_100_nm_grains": 70, "lattice_thermal_diffusivity_mm2_per_s": 2.1, "isochoric_heat_capacity_MJ_per_m3_K": 3.89, "heat_carriers": {"median_free_path_nm": 16, "median_speed_km_per_s": 5.2, "median_lifetime_ps": 3.3, "percent_of_heat_capacity_that_carries_half_the_heat": 0.75}, "frequency_below_which_heat_is_carried_cm-1": {"50%": 125, "90%": 403}, "percent_of_heat_by_frequency_cm-1": {"0 to 100": 38, "100 to 200": 36, "200 to 300": 9, "300 to 400": 7, "400 to 500": 5, "500 to 600": 4, "over 600": 1}, "percent_of_heat_by_branch": {"1": 17, "2": 34, "3": 26, "4": 1, "5": 1, "6": 2, "7 to 45": 19}, "modes_that_carry_the_most_heat": [{"branch": 3, "at": "q = (1/9, 1/9, 1/9)", "equivalent_wavevectors": 8, "frequency_cm-1": 71, "speed_km_per_s": 9.1, "lifetime_ps": 16, "percent_of_heat": 10.8}, {"branch": 2, "at": "q = (2/9, 2/9, 0)", "equivalent_wavevectors": 12, "frequency_cm-1": 73, "speed_km_per_s": 5.8, "lifetime_ps": 17, "percent_of_heat": 5.3}, {"branch": 2, "at": "q = (2/9, 0, 0)", "equivalent_wavevectors": 6, "frequency_cm-1": 51, "speed_km_per_s": 5.6, "lifetime_ps": 27, "percent_of_heat": 4.7}, {"branch": 1, "at": "q = (2/9, 0, 0)", "equivalent_wavevectors": 6, "frequency_cm-1": 51, "speed_km_per_s": 5.6, "lifetime_ps": 27, "percent_of_heat": 4.7}, {"branch": 2, "at": "q = (4/9, 2/9, 0)", "equivalent_wavevectors": 24, "frequency_cm-1": 113, "speed_km_per_s": 5.5, "lifetime_ps": 7.1, "percent_of_heat": 3.1}, {"branch": 2, "at": "q = (1/3, 1/9, 1/9)", "equivalent_wavevectors": 24, "frequency_cm-1": 81, "speed_km_per_s": 5.2, "lifetime_ps": 5.6, "percent_of_heat": 2.6}, {"branch": 3, "at": "q = (2/9, 2/9, 0)", "equivalent_wavevectors": 12, "frequency_cm-1": 111, "speed_km_per_s": 8.3, "lifetime_ps": 3.6, "percent_of_heat": 2.3}, {"branch": 3, "at": "q = (1/3, 1/9, 1/9)", "equivalent_wavevectors": 24, "frequency_cm-1": 128, "speed_km_per_s": 8.2, "lifetime_ps": 2.1, "percent_of_heat": 2.3}], "heat_capacity_weighted_anharmonic_linewidth_percent_of_frequency": 2.2, "cubic_forces_at_classical_thermal_displacements_percent_of_harmonic": 19, "four_phonon_percent_of_heat_carrying_phonons_scattering": 8, "tunnelling_percent_of_conductivity": 12}, "ground_state": {"method": "r²SCAN+U", "program": "dft", "energy_above_hull_meV_per_atom": 0, "magnetic_order": "antiferromagnetic"}, "notes_on_the_results": {"notes": ["The forces are those of the antiferromagnetic state that was calculated, at 0 K. Its spins then have less symmetry than the crystal, so the fit averages the force constants over their domains, and misses the harmonic forces by 0.8%. Heat that the spins carry is left out, and so is their scattering of phonons. That scattering would lower the lattice's part, above all where the spins are disordered. In our test at 300 K, MnF₂, MnO and MnTe, and NiO and Fe₂O₃ with a U, came out at 0.7 to 1.4 times their measured conductivities, but Cr₂O₃ at 3.4 times.", "The conductivity would be 10% higher without four-phonon scattering, and unchanged in the relaxation-time approximation.", "Our own correction for the longest sound waves, which phono3py's mesh samples poorly, gives 11% of the conductivity.", "Tunnelling isn't calculated again for the mean values without four-phonon scattering, with one isotope of each element and in grains, but is held at 0.95 W/(m K).", "By the fitted force constants, the lowest optical mode at Γ is 218 cm⁻¹, with 96% of its kinetic energy on Mg; and the lowest mode of the waves that double the cell, at L, is 144 cm⁻¹, moving the atoms mostly across the wavevector, with 41% of its kinetic energy on Mg, 34% on O (28% on O2) and 25% on Mn.", "A separate calculation of its harmonic spectrum, by frozen waves, found no imaginary mode at its own wavevectors."]}, "run_times": {"this_property": ["Drawing of randomly displaced supercells: 2 s on 4 vCPUs (AMD EPYC).", "r²SCAN+U single point, 24 runs (spin-polarised): from 18 s (90 atoms, 4 k-points) to 95 s (150 atoms, 2×2×2 k-mesh) on 16 vCPUs (AMD EPYC), summing to 14 min.", "PBEsol+U single point (30 atoms, 36 k-points, spin-polarised): 11 s on 4 vCPUs (AMD EPYC).", "PBEsol+U single point (30 atoms, 150 k-points, spin-polarised): 9 s on 16 vCPUs (AMD EPYC).", "PBEsol+U relaxation (30 atoms, 36 k-points, spin-polarised, 5 steps): 9 s on 16 vCPUs (AMD EPYC).", "PBEsol+U single point with band energies, 3 runs (30 atoms, 150 k-points, spin-polarised): from 12 s (bands at 12 k-points) to 19 s (bands at 66 k-points) on 16 vCPUs (AMD EPYC), summing to 47 s.", "PBEsol+U DFPT permittivity and Born charges with their ground state (30 atoms, 64 k-points, 64-point k-mesh for the field's response in a reduced basis, spin-polarised): 4.0 min on 16 vCPUs (AMD EPYC).", "phono3py and FourPhonon, phonon Boltzmann transport with three-phonon scattering and randomly sampled four-phonon processes, after a fit of force constants to given forces (15 atoms, 729 three-phonon q-points): 91 s on 16 vCPUs (AMD EPYC).", "Together these used 5.5 vCPU-hours."]}}